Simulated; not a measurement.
{"formula": "Sr7Mn7O20", "space_group": "P2/m", "property": "electric field gradients and quadrupole couplings", "method": {"name": "r²SCAN+U (U = 1.7 eV on Mn)", "program": "dft", "known_error": "In our tests on 74 crystals, none a known magnet or with a U, 83 quadrupole couplings lay typically 10% from the measured ones, but small ones can be far off, and in four salts with nearly degenerate d orbitals Fe's Mössbauer splittings were mostly 1.6 to 3 times too large."}, "notes": ["The gradients are for atoms at rest. Vzz is the tensor's principal value of largest size. A coupling is the size of eQVzz/h, for the isotope's tabulated quadrupole moment Q (Stone, IAEA, INDC(NDS)-0833, 2021). A site's number counts its element's sites in the structure's order.", "The gradients are those of the magnetic state, whose order, uneven filling of the orbitals or slight distortion can give a site a gradient or an asymmetry that the structure's symmetry forbids. Where it makes a site's atoms differ, the largest is given. An NQR line leaves out the hyperfine field of that order, which would split it.", "The remaining notes are on the crystal's structure and ground state.", "In our tests on oxides, the gap in r²SCAN with a U missed measured ones by 0.5 eV on average, and was about as often too wide as too narrow.", "r²SCAN+U can choose the wrong magnetic order, or give one to a crystal that really has none."], "caution": "Some of these results are doubtful; see the notes after them.", "values": {"sites": {"Sr1": {"Vzz_1e21_V_per_m2": -1.36, "asymmetry": 0.95, "isotope": "87Sr", "quadrupole_coupling_size_MHz": 10.1, "highest_NQR_line_MHz": 1.55}, "Sr2": {"Vzz_1e21_V_per_m2": 2.79, "asymmetry": 0.06, "isotope": "87Sr", "quadrupole_coupling_size_MHz": 20.6, "highest_NQR_line_MHz": 3.43}, "Sr3": {"Vzz_1e21_V_per_m2": -4.64, "asymmetry": 0.29, "isotope": "87Sr", "quadrupole_coupling_size_MHz": 34.2, "highest_NQR_line_MHz": 5.66}, "Sr4": {"Vzz_1e21_V_per_m2": 2.09, "asymmetry": 0.01, "isotope": "87Sr", "quadrupole_coupling_size_MHz": 15.4, "highest_NQR_line_MHz": 2.57}, "Mn1": {"Vzz_1e21_V_per_m2": -1.56, "asymmetry": 0.6, "Vzz_axis": "towards a neighbouring O", "isotope": "55Mn", "quadrupole_coupling_size_MHz": 12.4, "highest_NQR_line_MHz": 3.52}, "Mn2": {"Vzz_1e21_V_per_m2": -0.94, "asymmetry": 0.45, "Vzz_axis": "towards a neighbouring O", "isotope": "55Mn", "quadrupole_coupling_size_MHz": 7.52, "highest_NQR_line_MHz": 2.18}, "Mn3": {"Vzz_1e21_V_per_m2": -0.48, "asymmetry": 0.38, "Vzz_axis": "towards a neighbouring O", "isotope": "55Mn", "quadrupole_coupling_size_MHz": 3.8, "highest_NQR_line_MHz": 1.11}, "Mn4": {"Vzz_1e21_V_per_m2": 0.25, "asymmetry": 0.94, "Vzz_axis": "towards a neighbouring O", "isotope": "55Mn", "quadrupole_coupling_size_MHz": 2.01, "highest_NQR_line_MHz": 0.538}, "O1": {"Vzz_1e21_V_per_m2": 12.3, "asymmetry": 0.06, "isotope": "17O", "quadrupole_coupling_size_MHz": 7.61, "highest_NQR_line_MHz": 2.28}, "O2": {"Vzz_1e21_V_per_m2": 11.7, "asymmetry": 0.09, "isotope": "17O", "quadrupole_coupling_size_MHz": 7.24, "highest_NQR_line_MHz": 2.17}, "O3": {"Vzz_1e21_V_per_m2": 12.1, "asymmetry": 0.08, "isotope": "17O", "quadrupole_coupling_size_MHz": 7.48, "highest_NQR_line_MHz": 2.24}, "O4": {"Vzz_1e21_V_per_m2": 11.6, "asymmetry": 0.13, "isotope": "17O", "quadrupole_coupling_size_MHz": 7.18, "highest_NQR_line_MHz": 2.15}, "O5": {"Vzz_1e21_V_per_m2": 8.88, "asymmetry": 0.83, "isotope": "17O", "quadrupole_coupling_size_MHz": 5.49, "highest_NQR_line_MHz": 1.49}, "O6": {"Vzz_1e21_V_per_m2": 11.7, "asymmetry": 0.02, "isotope": "17O", "quadrupole_coupling_size_MHz": 7.26, "highest_NQR_line_MHz": 2.18}, "O7": {"Vzz_1e21_V_per_m2": 11.9, "asymmetry": 0.11, "isotope": "17O", "quadrupole_coupling_size_MHz": 7.37, "highest_NQR_line_MHz": 2.21}, "O8": {"Vzz_1e21_V_per_m2": 12.4, "asymmetry": 0.03, "isotope": "17O", "quadrupole_coupling_size_MHz": 7.7, "highest_NQR_line_MHz": 2.31}, "O9": {"Vzz_1e21_V_per_m2": 10.7, "asymmetry": 0.38, "isotope": "17O", "quadrupole_coupling_size_MHz": 6.61, "highest_NQR_line_MHz": 1.93}, "O10": {"Vzz_1e21_V_per_m2": 10.5, "asymmetry": 0.4, "isotope": "17O", "quadrupole_coupling_size_MHz": 6.47, "highest_NQR_line_MHz": 1.88}, "O11": {"Vzz_1e21_V_per_m2": 13.3, "asymmetry": 0.04, "isotope": "17O", "quadrupole_coupling_size_MHz": 8.22, "highest_NQR_line_MHz": 2.47}}}, "structure": {"cell": {"a": 8.52, "b": 3.798, "c": 12.201, "beta": 98.78}, "sites": [["Sr", "1a", 0, 0, 0], ["Sr", "2m", 0.1449, 0, 0.7164], ["Sr", "2m", 0.2668, 0, 0.4222], ["Sr", "2m", 0.4263, 0, 0.1415], ["Mn", "1f", 0, 0.5, 0.5], ["Mn", "2n", 0.1405, 0.5, 0.2133], ["Mn", "2n", 0.2865, 0.5, 0.9291], ["Mn", "2n", 0.4289, 0.5, 0.6443], ["O", "1c", 0, 0, 0.5], ["O", "1e", 0.5, 0.5, 0], ["O", "2m", 0.1391, 0, 0.2157], ["O", "2m", 0.2854, 0, 0.9309], ["O", "2m", 0.4386, 0, 0.624], ["O", "2n", 0.0543, 0.5, 0.3543], ["O", "2n", 0.0703, 0.5, 0.862], ["O", "2n", 0.2202, 0.5, 0.0796], ["O", "2n", 0.2219, 0.5, 0.5595], ["O", "2n", 0.3513, 0.5, 0.2976], ["O", "2n", 0.355, 0.5, 0.7891]], "relaxed_in": "r²SCAN+U (U = 1.7 eV on Mn)", "starting_structure": "a calculated one from the Materials Project"}, "ground_state": {"method": "r²SCAN+U", "program": "dft", "energy_above_hull_meV_per_atom": 23, "magnetic_order": "antiferromagnetic"}, "notes_on_the_results": {"notes": ["By Löwdin's projections, Mn1's d orbitals hold 4.98 electrons, and dxy + dx²−y² − (dxz + dyz)/2 − dz² is −0.04, with z along the axis of Vzz; Mn2's d orbitals hold 4.99 electrons, and dxy + dx²−y² − (dxz + dyz)/2 − dz² is −0.05, with z along the axis of Vzz; Mn3's d orbitals hold 4.99 electrons, and dxy + dx²−y² − (dxz + dyz)/2 − dz² is −0.10, with z along the axis of Vzz. These counts move charge from anions to cations, so they compare only between sites with like neighbours, and to about 0.03 electron. A positive imbalance makes Vzz more positive, but uneven p orbitals, which aren't counted, often outweigh it.", "Where the asymmetry is near 1, Vzz's sign and axis say little.", "The remaining notes are on the crystal's structure and ground state.", "The electrons with a U may settle in several states, and this is the lowest that a search found in this cell."]}, "run_times": {"this_property": ["r²SCAN+U single point with electric field gradients (68 atoms, 60 k-points, spin-polarised): 2.4 min on 16 vCPUs (Intel Xeon).", "r²SCAN+U single point (68 atoms, 60 k-points, spin-polarised): 2.1 min on 16 vCPUs (AMD EPYC).", "Together these used 72 vCPU-minutes."]}}